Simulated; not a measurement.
{"formula": "Bi3ScMo2O12", "space_group": "C2/c", "property": "electronic permittivity and Born charges", "method": {"name": "HSE06 perturbation theory, with the ions held, on the structure from r²SCAN", "program": "dft", "known_error": "In our tests of HSE06 on 19 crystals without moments, the electronic permittivity was typically 2% from the measured one, and at worst 35% too low."}, "notes": ["The indices and the reflectance, at normal incidence, hold well below the gap and above the vibrations, and the polarisability is by Clausius and Mossotti's relation. A single permittivity is a mean over directions, and the single index and the reflectance follow from the mean electronic permittivity. The principal indices are listed lowest first, and the birefringence is their spread.", "Tensors have x along a and y in the plane of a and b, and a Born tensor is that of the atom at its site's listed position, with a row for each direction of the field. An element's sites are numbered in the structure's order.", "The structure's stability wasn't tested in HSE06.", "The values leave out spin–orbit coupling.", "The remaining notes are on the crystal's structure and ground state.", "With spin–orbit coupling a gap in r²SCAN is usually too narrow, so it needn't be nearer the real one than the gap without."], "caution": "The crystal's structure or ground state is in some doubt; see the notes after the results.", "structure": {"cell": {"a": 17.03, "b": 11.61, "c": 5.316, "beta": 104.54}, "sites": [["Bi", "4e", 0, 0.1621, 0.25], ["Bi", "8f", 0.1542, 0.3823, 0.4339], ["Sc", "4e", 0, 0.5897, 0.25], ["Mo", "8f", 0.1695, 0.1271, 0.9302], ["O", "8f", 0.0487, 0.2945, 0.53], ["O", "8f", 0.0822, 0.4764, 0.0843], ["O", "8f", 0.097, 0.0422, 0.7222], ["O", "8f", 0.1174, 0.2145, 0.1233], ["O", "8f", 0.216, 0.2129, 0.7356], ["O", "8f", 0.2488, 0.0451, 0.1346]], "relaxed_in": "r²SCAN", "starting_structure": "a calculated one from the Materials Project"}, "values": {"electronic_permittivity": 4.79, "refractive_index": 2.19, "principal_refractive_indices": [2.16, 2.188, 2.218], "birefringence": 0.058, "reflectance_below_the_gap": 0.139, "electronic_polarisability_Å3_per_formula_unit": 33.9, "electronic_permittivity_tensor": [[4.91, 0, -0.04], [0, 4.66, 0], [-0.04, 0, 4.8]], "born_charges_e": [{"site": "Bi1", "mean": 4.69, "tensor": [[5.68, 0, 0.36], [0, 4.33, 0], [-0.07, 0, 4.07]]}, {"site": "Bi2", "mean": 4.9, "tensor": [[4.74, 0.2, -0.2], [-0.05, 5.19, -0.63], [0.45, 0.22, 4.77]]}, {"site": "Sc", "mean": 3.9, "tensor": [[4.05, 0, -0.36], [0, 3.17, 0], [-0.48, 0, 4.47]]}, {"site": "Mo", "mean": 5.25, "tensor": [[5.33, -0.46, -0.11], [-0.21, 5.11, -0.1], [-0.44, -0.24, 5.32]]}, {"site": "O1", "mean": -2.58, "tensor": [[-2.85, -0.54, 0.27], [-0.49, -2.7, -0.82], [0.28, -1.14, -2.2]]}, {"site": "O2", "mean": -2.7, "tensor": [[-2.31, -0.16, -0.27], [-0.17, -2.46, 0.56], [-0.37, 0.79, -3.34]]}, {"site": "O3", "mean": -1.92, "tensor": [[-1.66, -0.82, -0.91], [-0.73, -2.07, -0.75], [-0.92, -0.83, -2.02]]}, {"site": "O4", "mean": -2.7, "tensor": [[-3.55, 0.91, 1.67], [0.97, -2.31, -1.25], [1.47, -1.23, -2.25]]}, {"site": "O5", "mean": -2.17, "tensor": [[-2.15, -0.7, 0.87], [-0.68, -2.31, 1.09], [1.04, 1.26, -2.06]]}, {"site": "O6", "mean": -2.37, "tensor": [[-2.43, 1.21, -1.33], [1.25, -2.2, 0.8], [-1.22, 0.72, -2.5]]}]}, "ground_state": {"method": "r²SCAN", "program": "dft", "energy_above_hull_meV_per_atom": 0, "magnetic_order": "none"}, "notes_on_the_results": {"notes": ["The remaining notes are on the crystal's structure and ground state.", "The ground state's band edges weren't searched for again with spin–orbit coupling, so its gap with that may be too wide.", "Without spin–orbit coupling, a wide gap in r²SCAN of an oxide of Bi is typically within about 10% of the measured edge of absorption."]}, "run_times": {"this_property": ["HSE06 single point (36 atoms, 9 k-points): 32 s on 16 vCPUs (Intel Xeon).", "HSE06 DFPT permittivity and Born charges with their ground state (36 atoms, 9 k-points, further k-points of its own for the field's response): 4.5 min on 32 vCPUs (Intel Xeon).", "Together these used 2.5 vCPU-hours."]}}